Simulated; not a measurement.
{"reaction": "[InF₂(H₂O)₄]⁺ + F⁻ ⇌ [InF₃(H₂O)₃] + H₂O", "what": "Binding of F⁻, to give In(III) with 3 × fluoride, at a net charge of 0", "ligand": {"name": "fluoride", "as_a_neutral_molecule": "HF", "SMILES_without_its_movable_protons,_and_with_its_donors_numbered": "[F-:1]"}, "about": "An equilibrium in water at 25 °C and infinite dilution, of the sort that decides what wet etches, cleans and polishes dissolve and keep in solution. A complex here has one central atom, and is given in its lowest form found, with whatever number of bound waters that has. Ions and ligands are crossed to fill series, so many of these species would really precipitate, polymerise or react further, or form too slowly to be seen, and none of that is considered.", "series": ["Binding of F⁻, to give M(III) with 3 × fluoride, at a net charge of 0", "Binding of L, with a charge of −1, to give In(III) with 3 × L, at a net charge of 0", "Binding of F⁻, to give In(III) with n × fluoride, at a net charge of +3 − n"], "method": {"solvent": "There are two models of the water, both inside a continuum. The fuller one gives each solute 12 explicit outer waters, beyond any that are bound to its centre. The other has no outer waters. The continuum has no hydrogen bonds, and hydrates small or highly charged ions too weakly, so without outer waters a reaction that neutralises charge is often too favourable by many powers of ten.", "structures": "The learned potential OrbMol-v2, with a cheap continuum and corrections from DFT, searched the number of bound waters, the donors, the protons' places, the shape and the conformation. The lowest forms were then relaxed in B3LYP-D4 by PySCF, in C-PCM water with SMD's radii, with def2-SVP on H to F, def2-TZVP on heavier atoms (less the main groups' f functions), and diffuse functions on N, chalcogens and halogens. They were ranked by their free energy in ωB97M-V, the main method, less 8 kJ/mol for each bound water, which is our estimate of its gain from outer waters. The lowest was given outer waters, as were any close second and any likely form with one or two more bound waters, which may last only among outer ones. The lowest of those was then taken, by that method and the potential's vibrations, or by DFT's own where those were in doubt. It's used in every method. The model with no outer waters uses the form from which that cluster was begun, which needn't be its own lowest. Except under its clusters, a species is described below as it is with no outer waters.", "outer_waters": "The learned potential searched about 250 arrangements of the outer waters on that form, and B3LYP-D4 relaxed the whole of the likeliest cluster in which the solute keeps its protons and ligands. Its vibrations are from one-sided differences of DFT's forces, less the potential's estimate of their anharmonic error. A solute X has the chemical potential of X(H₂O)₁₂, less that of (H₂O)₁₂ at a twelfth of the liquid's concentration. One minimum so stands for the liquid's many arrangements. Bound waters may come off as it relaxes, which leaves more than 12 outer ones, and those further ones are subtracted at water's own chemical potential. The solute's conformation isn't searched again among the waters, so it may keep an inner hydrogen bond that they would really open. A free ligand, or an ion with only water's ligands, usually has the mean of two or three independent searches. Any CCSD(T) value with outer waters is ωB97M-V's, plus what CCSD(T) changes in the reaction without them, in which each proton is for this counted as H₃O⁺ less H₂O. There is none if a species has another form among the waters.", "free_energies": "All methods share the terms for nuclear motion: a rigid rotor with B3LYP-D4's unscaled harmonic vibrations, from differences of its forces, with Grimme's free-rotor entropy for modes under about 100 cm⁻¹. Small imaginary wavenumbers, which waters' nearly free turns often give, count as real. The terms include the spin's multiplicity and the symmetry number, which for a complex and its clusters is that of its donors on the nearest ideal polyhedron, halved if it's chiral and its ligand isn't. A linear complex has the whole molecule's, if that is larger. Other forms, conformers and orbital degeneracy aren't counted. Solutes are at 1 mol/L, and water is the pure liquid.", "energies": "Final energies are single points by PySCF, in the def2-TZVPD basis with density fitting, in SMD's continuum of water at 25 °C, with SMD18's radii for Br and I and at least 2 Å for each metal. Elements past Kr have def2's scalar-relativistic core potentials, and there is no other relativity, no spin–orbit coupling and no counterpoise correction. The second continuum is C-PCM, with 1.2 times the van der Waals radii (1.32 Å for H, and at least 2.4 Å for metals) and no surface tensions. The values in a vacuum are on the same structures. There most ions with two or more negative charges don't bind their last electrons, which only the basis holds in. CCSD(T) is a composite estimate of its basis limit in a vacuum, with ωB97M-V's solvation energy added: Hartree–Fock in quadruple zeta, MP2's correlation extrapolated from triple and quadruple zeta (both by PySCF), and Psi4's DLPNO-CCSD(T) less its local MP2 in triple zeta, with its normal cut-offs, but for a tight one on pairs and looser ones on triples. The bases are jun-cc-pV(n+d)Z for H, B to F and Al to Cl, cc-pwCVnZ for the d block, and aug-cc-pwCVnZ less its highest diffuse shell for the heavier p block, with core potentials from Cu on. The d block's outer cores and the heavier p block's d shells are correlated, and other cores are frozen. On 14 small reactions of ours, the local approximation was 0.014 eV (0.6% of their mean size) from canonical CCSD(T) on average, and at most 0.04 eV (3%), and bound every complex a little too weakly.", "water": "With outer waters, a water molecule's chemical potential is the step from (H₂O)₁₂ to (H₂O)₁₃, by the means of about 16 searches of each. Without them, it's that of one molecule in the continuum, at 55.34 mol/L.", "properties": "Charges, spins and Wiberg's bond orders are of ωB97M-V's orbitals in SMD, in intrinsic atomic orbitals that are built on the free atoms' Hartree–Fock orbitals. The frontier levels are that calculation's too, where the lowest empty one is often a diffuse state, and the dipole is about the centre of mass.", "tests": "Of 464 species that were searched again with twice the starts, 13 came out over 14 kJ/mol lower with outer waters, which is 2.5 powers of ten in a constant, and 13 as much higher. The largest fall was 25 kJ/mol. Of 925 searches of outer waters on ions that had several, 1 ended over 25 kJ/mol above their middle one, or the lower of two. Such a stray is left out, but wouldn't be noticed in a complex with a ligand, which nearly always has only one. In 189 reactions with no outer waters, ωB97M-V/def2-QZVPPD was 2.9 kJ/mol from the main method on average (4.2% of their free energies' mean size). In 189 reactions with no outer waters, ωB97M-V by Psi4 was 0.9 kJ/mol from the main method on average (1.3% of their free energies' mean size).", "runs": "The runs below include those on rival forms, whose warnings needn't apply to the forms that are used."}, "doubts": ["Some of these results are doubtful; see the notes after them."], "results": [{"model": "with 12 outer waters", "equation": "[InF₂(H₂O)₄]⁺ + F⁻ ⇌ [InF₃(H₂O)₃] + H₂O", "known_error": "Against 553 binding constants that were measured, or follow from measured constants, ωB97M-V's values with 12 outer waters were 2.5 powers of ten off on average (50% of their mean size), with a mean error of +1.8. The other methods' average misses were: PBE0-D3(BJ) 3.3, r²SCAN-D4 2.9, CCSD(T) 2.5 (on 131). Between like-charged cases that differ only in the ion or the ligand, the 2741 changes were off by 67% of their measured mean size, and 92% of the 1754 of a power of ten or more had the right sign. Within one oxidation state, the 2708 changes were off by 67% of their measured mean size, and 92% of the 1736 of a power of ten or more had the right sign. The check of ωB97M-V, whose marks were 2 powers of ten, 50% and 85%, was missed. For the 270 with a ligand that we class, like this one, as binding by one donor, the mean error was +0.3, with a standard deviation of 1.9. For the 47 with this case's charges, the mean error was +0.0, with a standard deviation of 2.1. For the 17 with this ion, the mean error was +0.4, with a standard deviation of 2.4. For the 44 with this ligand, the mean error was +0.1, with a standard deviation of 1.5.", "scatter": "Independent searches of one solute's outer waters scatter by about 6 kJ/mol, which here is a standard deviation of about 1.5 in the value.", "log₁₀ K of binding": {"ωB97M-V": 2.7, "PBE0-D3(BJ)": 1.3, "r²SCAN-D4": 2.2}, "agreement": "The 3 methods agree in sign, and span 1.4, or 52% of ωB97M-V's value. They share the structures and the model of the water, whose errors aren't in that spread."}, {"model": "with no outer waters", "equation": "[InF₂(H₂O)₄]⁺ + F⁻ ⇌ [InF₃(H₂O)₄]", "known_error": "Against 553 binding constants that were measured, or follow from measured constants, ωB97M-V's values with no outer waters were 9.3 powers of ten off on average (185% of their mean size), with a mean error of +9.3. The other methods' average misses were: PBE0-D3(BJ) 10.0, r²SCAN-D4 10.1, LC-ωPBE-D3(BJ) 10.4, CCSD(T) 9.1 (on 188). Between like-charged cases that differ only in the ion or the ligand, the 2741 changes were off by 121% of their measured mean size, and 93% of the 1754 of a power of ten or more had the right sign. Within one oxidation state, the 2708 changes were off by 120% of their measured mean size, and 93% of the 1736 of a power of ten or more had the right sign. The check of ωB97M-V, whose marks were 2 powers of ten, 50% and 85%, was missed. For the 270 with a ligand that we class, like this one, as binding by one donor, the mean error was +6.9, with a standard deviation of 5.1. For the 47 with this case's charges, the mean error was +7.4, with a standard deviation of 4.2. For the 17 with this ion, the mean error was +11.2, with a standard deviation of 5.1. For the 44 with this ligand, the mean error was +14.4, with a standard deviation of 3.7.", "log₁₀ K of binding": {"ωB97M-V": 13.4, "PBE0-D3(BJ)": 12.3, "r²SCAN-D4": 15.0, "LC-ωPBE-D3(BJ)": 11.3, "CCSD(T)": 14.2}, "agreement": "The 5 methods agree in sign, and span 3.7, or 28% of ωB97M-V's value. They share the structures and the model of the water, whose errors aren't in that spread.", "in_another_continuum": {"ωB97M-V in C-PCM": 17.2}}], "free_energy's_parts_kJ_per_mol": {"ωB97M-V energy in a vacuum": -643.6, "ωB97M-V SMD solvation": 544.9, "B3LYP-D4 nuclear motion, with spin and symmetry": 22.1, "total with no outer waters": -76.5, "ωB97M-V change to the model with outer waters": 61.2, "total with 12 outer waters": -15.3}, "species": [{"species": "[InF₂(H₂O)₄]⁺", "spin": "singlet", "coordination_number": 6, "shape": "octahedral", "opposite_each_other": ["F and F", "H₂O and H₂O", "H₂O and H₂O"], "bonds_to_the_centre": [{"donor": "F", "B3LYP-D4_lengths_Å": [2.031, 2.032], "ωB97M-V_bond_orders": [0.46, 0.46]}, {"donor": "H₂O", "B3LYP-D4_lengths_Å": [2.25, 2.251, 2.254, 2.256], "ωB97M-V_bond_orders": [0.28, 0.28, 0.28, 0.28]}], "ωB97M-V_charges_e": {"In": 1.73, "F, on average": -0.71, "H₂O, on average": 0.17}, "most_positive_proton": {"on": "O", "ωB97M-V_charge_e": 0.442, "B3LYP-D4_bond_length_Å": 0.973}, "ωB97M-V_levels_eV": {"highest filled": -12.253, "lowest empty": 0.03}, "ωB97M-V_dipole_D": 5.06, "ωB97M-V_SMD_solvation_energy_kJ_per_mol": -375.4, "CCSD_T1_diagnostic": 0.0133, "B3LYP-D4_zero_point_energy_kJ_per_mol": 266.6, "symmetry_number": 8, "searched": {"relaxations by the learned potential": 264, "constitutions ranked by DFT": 15, "forms that DFT began to relax": 7}, "other_forms": [{"form": "[InF₂(H₂O)₅]⁺", "spin": "singlet", "shape": "pentagonal bipyramidal", "donors": {"F": 2, "H₂O": 5}, "free_energy_above_it_with_no_outer_waters_kJ_per_mol": {"ωB97M-V": 16.2, "PBE0-D3(BJ)": 21.5, "r²SCAN-D4": 13.5, "LC-ωPBE-D3(BJ)": 24.4}}, {"form": "[InF₂(H₂O)₃]⁺", "spin": "singlet", "shape": "trigonal bipyramidal", "donors": {"F": 2, "H₂O": 3}, "free_energy_above_it_with_no_outer_waters_kJ_per_mol": {"ωB97M-V": 28.4, "PBE0-D3(BJ)": 24.0, "r²SCAN-D4": 33.2, "LC-ωPBE-D3(BJ)": 23.2}}], "forms_compared_with_outer_waters": {"about": "Each is from its own search, and as DFT left it. Their free energies are by ωB97M-V and the learned potential's vibrations, and are unsure by about 10 kJ/mol. ", "forms": [{"form": "[InF₂(H₂O)₄]⁺", "spin": "singlet", "shape": "octahedral", "donors": {"F": 2, "H₂O": 4}, "free_energy_kJ_per_mol": 0}, {"form": "[InF₂(H₂O)₅]⁺", "spin": "singlet", "shape": "pentagonal bipyramidal", "donors": {"F": 2, "H₂O": 5}, "free_energy_kJ_per_mol": 25}]}, "its_clusters_with_outer_waters": [{"hydrogen_bonds_given_to_the_outer_waters": 8, "hydrogen_bonds_taken_from_them": 5, "ωB97M-V_charge_on_them_e": 0.46, "B3LYP-D4_bonds_to_the_centre_Å": {"F": [2.101, 2.147], "H₂O": [2.176, 2.191, 2.194, 2.204]}, "ωB97M-V_chemical_potential_less_that_with_no_outer_waters_kJ_per_mol": -61.3}]}, {"species": "F⁻", "spin": "singlet", "ωB97M-V_most_negative_donor's_charge_e": -1.0, "ωB97M-V_levels_eV": {"highest filled": -10.196, "lowest empty": 3.901}, "ωB97M-V_dipole_D": 0.0, "ωB97M-V_SMD_solvation_energy_kJ_per_mol": -358.7, "CCSD_T1_diagnostic": 0.0207, "B3LYP-D4_zero_point_energy_kJ_per_mol": 0.0, "symmetry_number": 1, "its_clusters_with_outer_waters": [{"hydrogen_bonds_given_to_the_outer_waters": 0, "hydrogen_bonds_taken_from_them": 5, "ωB97M-V_charge_on_them_e": -0.36, "ωB97M-V_chemical_potential_less_that_with_no_outer_waters_kJ_per_mol": -73.5}, {"hydrogen_bonds_given_to_the_outer_waters": 0, "hydrogen_bonds_taken_from_them": 4, "ωB97M-V_charge_on_them_e": -0.35, "ωB97M-V_chemical_potential_less_that_with_no_outer_waters_kJ_per_mol": -68.4}, {"hydrogen_bonds_given_to_the_outer_waters": 0, "hydrogen_bonds_taken_from_them": 4, "ωB97M-V_charge_on_them_e": -0.33, "ωB97M-V_chemical_potential_less_that_with_no_outer_waters_kJ_per_mol": -70.5}]}, {"species": "[InF₃(H₂O)₄]", "spin": "singlet", "coordination_number": 7, "shape": "pentagonal bipyramidal", "opposite_each_other": ["F and F"], "bonds_to_the_centre": [{"donor": "F", "B3LYP-D4_lengths_Å": [2.045, 2.046, 2.112], "ωB97M-V_bond_orders": [0.45, 0.45, 0.38]}, {"donor": "H₂O", "B3LYP-D4_lengths_Å": [2.357, 2.366, 2.372, 2.393], "ωB97M-V_bond_orders": [0.23, 0.22, 0.22, 0.21]}], "ωB97M-V_charges_e": {"In": 1.66, "F, on average": -0.73, "H₂O, on average": 0.13}, "most_positive_proton": {"on": "O", "ωB97M-V_charge_e": 0.43, "B3LYP-D4_bond_length_Å": 0.971}, "ωB97M-V_levels_eV": {"highest filled": -11.771, "lowest empty": 0.195}, "ωB97M-V_dipole_D": 7.77, "ωB97M-V_SMD_solvation_energy_kJ_per_mol": -189.1, "CCSD_T1_diagnostic": 0.0136, "B3LYP-D4_zero_point_energy_kJ_per_mol": 267.7, "symmetry_number": 2, "searched": {"relaxations by the learned potential": 352, "constitutions ranked by DFT": 14, "forms that DFT began to relax": 11}, "other_forms": [{"form": "[InF₃(H₂O)₃]", "spin": "singlet", "shape": "octahedral", "donors": {"F": 3, "H₂O": 3}, "free_energy_above_it_with_no_outer_waters_kJ_per_mol": {"ωB97M-V": -19.2, "PBE0-D3(BJ)": -25.1, "r²SCAN-D4": -15.8, "LC-ωPBE-D3(BJ)": -27.9}}, {"form": "[InF₃(H₂O)₂]", "spin": "singlet", "shape": "trigonal bipyramidal", "donors": {"F": 3, "H₂O": 2}, "free_energy_above_it_with_no_outer_waters_kJ_per_mol": {"ωB97M-V": 1.8, "PBE0-D3(BJ)": -9.1, "r²SCAN-D4": 9.3, "LC-ωPBE-D3(BJ)": -12.0}}], "B3LYP-D4_harmonic_wavenumbers_cm⁻¹": "61 67 69 87 106 109 122 130 138 142 151 161 170 187 197 217 224 267 279 397 449 452 457 463 470 495 538 554 567 583 1550 1557 1560 1583 3724 3728 3743 3744 3811 3815 3819 3821", "B3LYP-D4_atoms_Å": "In 0.000 0.000 0.000; F 0.257 1.655 -1.287; F 1.865 -0.763 -0.349; F -1.874 0.533 0.624; O 0.252 -0.836 2.228; O 0.969 1.748 1.278; O -0.765 -2.227 0.101; O -0.781 -0.633 -2.142; H -0.403 -2.805 -0.591; H 0.871 2.508 0.678; H 1.182 -0.849 2.511; H -1.699 -0.950 -2.179; H -0.483 -2.616 0.945; H 0.488 1.985 2.088; H -0.777 0.224 -2.605; H -0.204 -0.286 2.886", "its_clusters_with_outer_waters": [{"its_form_in_this_cluster": {"form": "[InF₃(H₂O)₃]", "spin": "singlet", "shape": "octahedral", "donors": {"F": 3, "H₂O": 3}}, "hydrogen_bonds_given_to_the_outer_waters": 6, "hydrogen_bonds_taken_from_them": 6, "ωB97M-V_charge_on_them_e": 0.19, "B3LYP-D4_bonds_to_the_centre_Å": {"F": [2.109, 2.116, 2.117], "H₂O": [2.188, 2.19, 2.207]}, "ωB97M-V_chemical_potential_less_that_with_no_outer_waters_kJ_per_mol": -70.9}], "the_first_cluster's_B3LYP-D4_atoms_Å": "In 0.000 0.000 0.000; F 0.537 1.791 -0.989; F 1.646 -1.006 -0.870; F -1.670 0.968 0.852; O -1.422 -1.062 4.291; O 1.225 0.693 1.676; O -0.599 -1.857 0.994; O -1.193 -0.500 -1.789; H -0.904 -2.570 0.369; H 2.183 0.852 1.417; H -0.489 -1.255 4.114; H -2.051 -0.991 -1.602; H 0.131 -2.282 1.541; H 1.253 0.177 2.525; H -1.412 0.320 -2.300; H -1.519 -0.119 4.023; O 1.632 -0.666 3.975; H 1.494 -0.228 4.828; H 2.616 -0.751 3.860; O 3.739 1.104 0.910; H 3.606 1.547 0.033; H 4.046 0.207 0.699; O -1.600 1.578 3.440; H -1.633 1.425 2.466; H -2.438 2.012 3.656; O -1.295 -3.784 -0.755; H -0.495 -3.683 -1.337; H -1.266 -4.688 -0.405; O 1.318 -2.982 2.415; H 1.366 -2.341 3.152; H 2.115 -2.778 1.874; O 0.951 -3.250 -2.166; H 1.226 -2.404 -1.739; H 0.778 -3.020 -3.092; O 3.082 2.371 -1.413; H 2.119 2.162 -1.331; H 3.373 1.916 -2.218; O -3.775 -0.654 1.199; H -3.008 -0.041 1.110; H -3.556 -1.211 1.961; O 4.210 -1.088 3.296; H 4.705 -0.264 3.170; H 3.996 -1.394 2.386; O 3.408 -2.046 0.807; H 2.791 -1.647 0.143; H 3.978 -2.655 0.314; O -3.328 -1.940 -1.203; H -3.551 -1.571 -0.314; H -2.774 -2.730 -1.025; O -1.363 1.984 -2.863; H -1.008 2.084 -3.759; H -0.595 2.120 -2.260"}], "notes_on_the_results": {"doubts": ["[InF₂(H₂O)₄]⁺: It has an imaginary wavenumber of 144i cm⁻¹, which was counted as real, so it may not be a minimum."]}, "run_times": ["a search by a learned potential (OrbMol-v2, with a cheap continuum), with single points by B3LYP-D4 in C-PCM water in PySCF, 3 runs (3 to 18 atoms): 18 to 176 s each on 8 vCPUs (AMD EPYC, Intel Xeon).", "relaxation of the likeliest forms by B3LYP-D4 in C-PCM water, in PySCF, 5 runs (13 to 18 atoms): 121 to 486 s each on 8 vCPUs (AMD EPYC, Intel Xeon).", "a search by a learned potential (OrbMol-v2, with a cheap continuum), with single points and forces by B3LYP-D4 in C-PCM water in PySCF, 2 runs (16 to 18 atoms): 202 to 225 s each on 8 vCPUs (AMD EPYC).", "relaxation of the likeliest forms by B3LYP-D4 in C-PCM water, in PySCF, 2 runs (3 to 12 atoms): 17 to 172 s each on 4 vCPUs (AMD EPYC, Intel Xeon).", "vibrations by B3LYP-D4 in C-PCM water, in PySCF, 3 runs (3 to 12 atoms): 5 to 238 s each on 4 vCPUs (AMD EPYC).", "def2-TZVPD single points in PySCF, in four functionals in SMD water, and in ωB97M-V also in C-PCM and a vacuum, 13 runs (1 to 18 atoms): 8 to 359 s each on 4 vCPUs (AMD EPYC, Intel Xeon).", "vibrations by B3LYP-D4 in C-PCM water, in PySCF, 4 runs (13 to 18 atoms): 118 to 311 s each on 16 vCPUs (AMD EPYC, Intel Xeon).", "a search of outer waters by a learned potential (OrbMol-v2, with a cheap continuum), 7 runs (37 to 54 atoms): 409 to 951 s each on 32 vCPUs (AMD EPYC, Intel Xeon).", "relaxation with outer waters by B3LYP-D4 in C-PCM water, in PySCF, 7 runs (37 to 54 atoms): 219 to 1,904 s each on 16 vCPUs (AMD EPYC, Intel Xeon).", "def2-TZVPD single points in PySCF, in three functionals in SMD water, 4 runs (49 to 54 atoms): 993 to 1,039 s each on 16 vCPUs (AMD EPYC, Intel Xeon).", "vibrations with outer waters by B3LYP-D4 in C-PCM water, in PySCF, 7 runs (37 to 52 atoms): 590 to 1,868 s each on 32 vCPUs (AMD EPYC).", "single point by B3LYP-D4 in C-PCM water, in PySCF (1 atoms): 10 s on 4 vCPUs (AMD EPYC).", "def2-TZVPD single points in PySCF, in three functionals in SMD water, 3 runs (37 atoms): 510 to 528 s each on 8 vCPUs (AMD EPYC)."]}